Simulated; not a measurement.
{"formula": "SrAg8In4", "space_group": "I4/mmm", "property": "optical response and colour of a metal", "method": {"name": "r²SCAN", "program": "dft", "known_error": "In our tests on 21 metals, its reflectance near 633 nm missed the measured one by 4 percentage points in the median, but by 19 to 28 in copper, TiN and AuAl₂, and in an earlier test by 38 in VN."}, "notes": ["The spectrum is that of independent particles, without local fields or spin–orbit coupling. The free electrons' damping isn't calculated, but taken as 0.1 eV. The transitions between bands are smeared by 0.1 eV, and their lifetimes, which would smooth peaks and dips, are left out.", "A reflectance is a flat surface's at normal incidence, and the colour is that of its mirror reflection in daylight. They and ε are means over polarisations. The film is free-standing and has that mean ε, and the sunlight is AM1.5G. The sphere is far smaller than the wavelength, and a value for a range is a mean over photon energy.", "r²SCAN puts the filled d bands of Ag too high, so any transitions from them begin too low, in a true metal by some tenths of an eV.", "The lowest plasmon is taken as the first energy at which ε₁ rises through zero with an ε₂ under 2, or under 5 if that zero is sharp. The strongest peak of energy loss can lie far higher. Over 8 eV ε₁ often grazes zero, so the plasmon can be many eV wide, and another zero could have counted. Its energy hasn't been tested against measurement."], "structure": {"cell": {"a": 9.707, "c": 5.76}, "sites": [["Sr", "2a", 0, 0, 0], ["Ag", "8i", 0.3532, 0, 0], ["Ag", "8j", 0.2833, 0.5, 0], ["In", "8f", 0.25, 0.25, 0.25]], "relaxed_in": "r²SCAN", "starting_structure": "a calculated one from the Alexandria database"}, "values": {"unscreened_plasma_energy_of_free_electrons_eV": 5.49, "least_unscreened_plasma_energy_over_polarisations_eV": 4.96, "polarisation_of_plasmon_and_onset": "along c", "lowest_plasmon_eV": 8.0, "interband_onset_eV": null, "reflectance_percent": {"450 nm": 68, "550 nm": 73, "633 nm": 78, "650 nm": 78}, "permittivity_at_633_nm": {"ε1": -19, "ε2": 14}, "interband_ε2": {"0.5 eV": 86, "0.75 eV": 42, "1 eV": 40, "1.25 eV": 32, "1.5 eV": 26, "2 eV": 13, "3 eV": 6.7, "5 eV": 4.2}, "plasmonic_quality_−ε1/ε2_at_633_nm": 1.4, "colour_CIELAB": {"L*": 89, "a*": 2, "b*": 5, "C*": 5}, "sunlight_absorbed_by_an_opaque_piece_percent": 25, "daylight_through_a_10_nm_film_percent": 30, "width_of_hyperbolic_range_eV": 0.0, "absorption_of_a_small_sphere_in_water_um2_per_um3": {"400 to 700 nm": 18, "700 to 1350 nm": 3.3}, "mean_interband_ε2_from_800_to_2500_nm": 40}, "ground_state": {"method": "r²SCAN", "program": "dft", "energy_above_hull_meV_per_atom": 70, "magnetic_order": "none"}, "notes_on_the_results": {"notes": ["The free electrons' plasma energy is 5.49 eV (5.0 across c and 6.4 along c). The plasmon is given for light polarised along c, where the crystal conducts best. With the transitions between bands, the lowest plasmon lies at 8.00 eV, where that polarisation's ε₁ rises through zero and ε₂, with the free electrons' part, is 1.6.", "For light polarised along c, the ε₂ of the transitions between bands is already over 1 at 0.3 eV, the lowest energy that is looked at, so no onset is given. A clear window, in which it stays under 1 just above the plasmon, is looked for only where the plasmon lies under 5 eV.", "At 633 nm, depending on the polarisation, it reflects 75% across c and 85% along c, a contrast of 10 points.", "The absorption of a small sphere of it in water has no strong, clear peak between 0.5 and 5 eV, but rises to 108 μm² per μm³ by 5 eV. The sphere's plasmon needs ε₁ near −3.5 and a small ε₂."]}, "run_times": {"this_property": ["r²SCAN single point with independent-particle optics (13 atoms, 256 k-points, 128-point k-mesh for the optics, 192 bands, k·p interpolation between the k-points): 5.3 min on 4 vCPUs (Intel Xeon)."]}}